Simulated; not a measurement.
{"formula": "ThO2", "space_group": "Fm-3m", "property": "relaxed structure and ground state", "method": {"name": "PBE", "program": "dft", "in_general": "The crystal is relaxed with density functional theory in a plane-wave PAW code, using PBE, a GGA functional, with spin. DFT starts from a learned potential's guess (PET-MAD or PET-OMat) where that lies near the starting structure, and from the starting structure too where the guess goes far. A few collinear magnetic orders are tried wherever a moment survives, and the relaxation keeps the starting symmetry unless such an order lowers it. All this is at 0 K, for perfectly ordered crystals, without zero-point energy, spin–orbit coupling, a Hubbard U or long-range dispersion forces."}, "notes": ["Thorium has no stable isotope, so this crystal is radioactive."], "values": {"volume_Å3_per_atom": 14.76, "density_g_per_cm3": 9.9, "formation_energy_eV_per_atom": -3.878, "band_gap_eV": 4.44, "least_direct_gap_eV": 4.52, "magnetic_order": "none"}, "structure": {"cell": {"a": 5.616}, "sites": [["Th", "4a", 0, 0, 0], ["O", "8c", 0.25, 0.25, 0.25]], "relaxed_in": "PBE", "starting_structure": "a measured one from the Crystallography Open Database", "before_relaxation": {"space_group": "Fm-3m", "cell": {"a": 5.592}, "sites": [["Th", "4a", 0, 0, 0], ["O", "8c", 0.25, 0.25, 0.25]]}}, "measured": ["Measured at an unlisted temperature: a = 5.592 Å (Hund and Dürrwächter, Zeitschrift für anorganische und allgemeine Chemie 265, 67, 1951; COD 1541590). The relaxed volume is 1.3% larger."], "notes_on_the_results": {"notes": ["Relaxed ThO₂: space group Fm-3m, 3 atoms in the primitive cell, 14.76 Å³ per atom, 9.90 g/cm³", "Neighbours: Th has 8 O at 2.43 Å [ThO₈ cube]. O has 4 Th at 2.43 Å. The shortest Th–Th distance is 3.97 Å.", "Formation energy: −3.878 eV per atom, from fcc Th (space group Fm-3m) and O₂ molecules.", "Magnetism: no moments survive from a start with parallel spins.", "Band gap (PBE): 4.44 eV, indirect, from a point near k = (0.52, 0.52, 0) to a point near k = (0.66, 0.66, 0.01). At their nearest, the two edges' k-points lie 0.22 Å⁻¹ apart. The least direct gap is 4.52 eV, at a point near k = (0.6, 0.6, 0). Here k is in the reciprocal axes of the conventional cell."]}, "run_times": {"this_calculation": ["PBE single point, 2 runs (3 atoms): 4 s (1,024 k-points) and 6 s (6×6×6 k-mesh, spin-polarised) on 4 vCPUs (Intel Xeon).", "PBE relaxation (3 atoms, 6×6×6 k-mesh, 4 steps): 3 s on 4 vCPUs (AMD EPYC).", "PBE single point with band energies, 3 runs (3 atoms, 6×6×6 k-mesh): from 3 s (bands at 33 k-points) to 4 s (bands at 22 k-points) on 4 vCPUs, summing to 11 s.", "Together these used 96 vCPU-seconds."]}}